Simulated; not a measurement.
{"series": "Core levels after adsorption of AcOH on α-cristobalite SiO₂(101)", "what_changes": "how the surface is ended", "about": "These values are gathered from the members' own records, and the series may have further members that aren't given here. A pair of members is compared in the methods that have both. The methods disagree on it if two put it in opposite orders, each by more than any stated margin, and it's otherwise too close to tell if one is within that margin. Signs are counted likewise. A percentage is null where the mean size is within the margin. Agreement between methods doesn't show that they're right.", "quantities": [{"quantity": "O 1s binding energy from the clean face's vacuum level, in eV", "methods_and_checks": ["Plane-wave PAW DFT in VASP 6.6.1, as the difference of total energies with and without a core hole, corrected on a surface for the hole's periodic images. Each functional takes the same structure, which r²SCAN+rVV10 in our DFT code relaxed, mostly from a learned potential's proposal. Each element's binding energies are tied to one measured line, so the functionals' agreement on their size shows little, and it's their changes between members that test them. The runs have a frozen core, and on our test molecules r²SCAN's 2p shifts of Al, Si, P and S were on average 6 to 7% larger than all-electron PySCF's, by up to 0.6 eV, and some metals' were off by as large a share or more. A small shift whose initial- and final-state parts nearly cancel can be off by a larger one. A member with unlike atoms of an element gives the sort that its note names. Unless the quantity names an element, that atom can be of another element from one member to the next, as the one that binds comes first. Outside metals each face has its own zero, its vacuum level, so a change of binding energy between faces includes that of their potentials, and spectra wouldn't show it as it stands. Members can differ in their site and coverage, and their own records have the known errors."], "members": [{"member": "α-cristobalite SiO₂(101) with 4.9 single silanols per nm²", "note": "1s of O in AcOH (which has no bond to the surface), bonded to C; its sort is unchecked against measurements", "r²SCAN": 538.3, "HSE06": 538.28, "PBEsol": 538.35}, {"member": "α-cristobalite SiO₂(101) with 2.4 OSiMe₃ and 2.4 OH per nm²", "note": "1s of O in AcOH (which has no bond to the surface), bonded to C; its sort is unchecked against measurements", "r²SCAN": 537.14, "HSE06": 537.11, "PBEsol": 537.15}], "agreement": {"margin": 0.1, "all methods": {"on_each_member's_sign": {"agree": 2, "disagree": 0}, "on_each_pair's_order": {"agree": 1, "disagree": 0}}, "HSE06 against r²SCAN": {"on_each_member's_sign": {"agree": 2, "disagree": 0}, "on_each_pair's_order": {"agree": 1, "disagree": 0}, "mean_difference": -0.025, "mean_absolute_difference_as_percent_of_the_mean_size": 0.0, "mean_absolute_difference_in_changes_between_members_as_percent_of_their_mean_size": 0.9}, "PBEsol against r²SCAN": {"on_each_member's_sign": {"agree": 2, "disagree": 0}, "on_each_pair's_order": {"agree": 1, "disagree": 0}, "mean_difference": 0.03, "mean_absolute_difference_as_percent_of_the_mean_size": 0.0, "mean_absolute_difference_in_changes_between_members_as_percent_of_their_mean_size": 3.4}}}, {"quantity": "shift from free AcOH's O bonded to C, in eV", "methods_and_checks": ["Plane-wave PAW DFT in VASP 6.6.1, as the difference of total energies with and without a core hole, corrected on a surface for the hole's periodic images. Each functional takes the same structure, which r²SCAN+rVV10 in our DFT code relaxed, mostly from a learned potential's proposal. Each element's binding energies are tied to one measured line, so the functionals' agreement on their size shows little, and it's their changes between members that test them. The runs have a frozen core, and on our test molecules r²SCAN's 2p shifts of Al, Si, P and S were on average 6 to 7% larger than all-electron PySCF's, by up to 0.6 eV, and some metals' were off by as large a share or more. A small shift whose initial- and final-state parts nearly cancel can be off by a larger one. A member with unlike atoms of an element gives the sort that its note names. Unless the quantity names an element, that atom can be of another element from one member to the next, as the one that binds comes first. Outside metals each face has its own zero, its vacuum level, so a change of binding energy between faces includes that of their potentials, and spectra wouldn't show it as it stands. Members can differ in their site and coverage, and their own records have the known errors."], "members": [{"member": "α-cristobalite SiO₂(101) with 4.9 single silanols per nm²", "note": "1s of O in AcOH (which has no bond to the surface), bonded to C; counted from free AcOH's O bonded to C; its sort is unchecked against measurements", "r²SCAN": 0.11, "HSE06": 0.09, "PBEsol": 0.09}, {"member": "α-cristobalite SiO₂(101) with 2.4 OSiMe₃ and 2.4 OH per nm²", "note": "1s of O in AcOH (which has no bond to the surface), bonded to C; counted from free AcOH's O bonded to C; its sort is unchecked against measurements", "r²SCAN": -1.05, "HSE06": -1.09, "PBEsol": -1.11}], "agreement": {"margin": 0.1, "all methods": {"on_each_member's_sign": {"agree": 1, "disagree": 0, "too_close_to_tell": 1}, "on_each_pair's_order": {"agree": 1, "disagree": 0}}, "HSE06 against r²SCAN": {"on_each_member's_sign": {"agree": 1, "disagree": 0, "too_close_to_tell": 1}, "on_each_pair's_order": {"agree": 1, "disagree": 0}, "mean_difference": -0.03, "mean_absolute_difference_as_percent_of_the_mean_size": 5.2, "mean_absolute_difference_in_changes_between_members_as_percent_of_their_mean_size": 1.7}, "PBEsol against r²SCAN": {"on_each_member's_sign": {"agree": 1, "disagree": 0, "too_close_to_tell": 1}, "on_each_pair's_order": {"agree": 1, "disagree": 0}, "mean_difference": -0.04, "mean_absolute_difference_as_percent_of_the_mean_size": 6.9, "mean_absolute_difference_in_changes_between_members_as_percent_of_their_mean_size": 3.4}}}, {"quantity": "C 1s binding energy from the clean face's vacuum level, in eV", "methods_and_checks": ["Plane-wave PAW DFT in VASP 6.6.1, as the difference of total energies with and without a core hole, corrected on a surface for the hole's periodic images. Each functional takes the same structure, which r²SCAN+rVV10 in our DFT code relaxed, mostly from a learned potential's proposal. Each element's binding energies are tied to one measured line, so the functionals' agreement on their size shows little, and it's their changes between members that test them. The runs have a frozen core, and on our test molecules r²SCAN's 2p shifts of Al, Si, P and S were on average 6 to 7% larger than all-electron PySCF's, by up to 0.6 eV, and some metals' were off by as large a share or more. A small shift whose initial- and final-state parts nearly cancel can be off by a larger one. A member with unlike atoms of an element gives the sort that its note names. Unless the quantity names an element, that atom can be of another element from one member to the next, as the one that binds comes first. Outside metals each face has its own zero, its vacuum level, so a change of binding energy between faces includes that of their potentials, and spectra wouldn't show it as it stands. Members can differ in their site and coverage, and their own records have the known errors."], "members": [{"member": "α-cristobalite SiO₂(101) with 4.9 single silanols per nm²", "note": "1s of C in AcOH (which has no bond to the surface), bonded to 2 O and C; its own record has a doubt; its sort is unchecked against measurements. Its energy was slow to settle, probably as electrons drifted into a level that the hole pulls down, so every functional's value may include some or all of that transfer.", "HSE06": 295.58, "PBEsol": 295.18}, {"member": "α-cristobalite SiO₂(101) with 2.4 OSiMe₃ and 2.4 OH per nm²", "note": "1s of C in AcOH (which has no bond to the surface), bonded to 2 O and C; its own record has a doubt; its sort is unchecked against measurements. Its energy was slow to settle, probably as electrons drifted into a level that the hole pulls down, so every functional's value may include some or all of that transfer.", "HSE06": 294.47, "PBEsol": 294.06}]}, {"quantity": "shift from free AcOH's C bonded to 2 O and C, in eV", "methods_and_checks": ["Plane-wave PAW DFT in VASP 6.6.1, as the difference of total energies with and without a core hole, corrected on a surface for the hole's periodic images. Each functional takes the same structure, which r²SCAN+rVV10 in our DFT code relaxed, mostly from a learned potential's proposal. Each element's binding energies are tied to one measured line, so the functionals' agreement on their size shows little, and it's their changes between members that test them. The runs have a frozen core, and on our test molecules r²SCAN's 2p shifts of Al, Si, P and S were on average 6 to 7% larger than all-electron PySCF's, by up to 0.6 eV, and some metals' were off by as large a share or more. A small shift whose initial- and final-state parts nearly cancel can be off by a larger one. A member with unlike atoms of an element gives the sort that its note names. Unless the quantity names an element, that atom can be of another element from one member to the next, as the one that binds comes first. Outside metals each face has its own zero, its vacuum level, so a change of binding energy between faces includes that of their potentials, and spectra wouldn't show it as it stands. Members can differ in their site and coverage, and their own records have the known errors."], "members": [{"member": "α-cristobalite SiO₂(101) with 4.9 single silanols per nm²", "note": "1s of C in AcOH (which has no bond to the surface), bonded to 2 O and C; counted from free AcOH's C bonded to 2 O and C; its own record has a doubt; its sort is unchecked against measurements. Its energy was slow to settle, probably as electrons drifted into a level that the hole pulls down, so every functional's value may include some or all of that transfer.", "HSE06": 0.11, "PBEsol": 0.01}, {"member": "α-cristobalite SiO₂(101) with 2.4 OSiMe₃ and 2.4 OH per nm²", "note": "1s of C in AcOH (which has no bond to the surface), bonded to 2 O and C; counted from free AcOH's C bonded to 2 O and C; its own record has a doubt; its sort is unchecked against measurements. Its energy was slow to settle, probably as electrons drifted into a level that the hole pulls down, so every functional's value may include some or all of that transfer.", "HSE06": -1.01, "PBEsol": -1.1}]}, {"quantity": "shift from free AcOH's O bonded to H and C, in eV", "methods_and_checks": ["Plane-wave PAW DFT in VASP 6.6.1, as the difference of total energies with and without a core hole, corrected on a surface for the hole's periodic images. Each functional takes the same structure, which r²SCAN+rVV10 in our DFT code relaxed, mostly from a learned potential's proposal. Each element's binding energies are tied to one measured line, so the functionals' agreement on their size shows little, and it's their changes between members that test them. The runs have a frozen core, and on our test molecules r²SCAN's 2p shifts of Al, Si, P and S were on average 6 to 7% larger than all-electron PySCF's, by up to 0.6 eV, and some metals' were off by as large a share or more. A small shift whose initial- and final-state parts nearly cancel can be off by a larger one. A member with unlike atoms of an element gives the sort that its note names. Unless the quantity names an element, that atom can be of another element from one member to the next, as the one that binds comes first. Outside metals each face has its own zero, its vacuum level, so a change of binding energy between faces includes that of their potentials, and spectra wouldn't show it as it stands. Members can differ in their site and coverage, and their own records have the known errors."], "members": [{"member": "α-cristobalite SiO₂(101) with 4.9 single silanols per nm²", "note": "1s of O in AcOH (which has no bond to the surface), bonded to H and C; counted from free AcOH's O bonded to H and C; its sort is unchecked against measurements", "r²SCAN": -0.46, "HSE06": -0.45, "PBEsol": -0.5}, {"member": "α-cristobalite SiO₂(101) with 2.4 OSiMe₃ and 2.4 OH per nm²", "note": "1s of O in AcOH (which has no bond to the surface), bonded to H and C; counted from free AcOH's O bonded to H and C; its sort is unchecked against measurements", "r²SCAN": -1.56, "HSE06": -1.56, "PBEsol": -1.61}], "agreement": {"margin": 0.1, "all methods": {"on_each_member's_sign": {"agree": 2, "disagree": 0}, "on_each_pair's_order": {"agree": 1, "disagree": 0}}, "HSE06 against r²SCAN": {"on_each_member's_sign": {"agree": 2, "disagree": 0}, "on_each_pair's_order": {"agree": 1, "disagree": 0}, "mean_difference": 0.005, "mean_absolute_difference_as_percent_of_the_mean_size": 0.5, "mean_absolute_difference_in_changes_between_members_as_percent_of_their_mean_size": 0.9}, "PBEsol against r²SCAN": {"on_each_member's_sign": {"agree": 2, "disagree": 0}, "on_each_pair's_order": {"agree": 1, "disagree": 0}, "mean_difference": -0.045, "mean_absolute_difference_as_percent_of_the_mean_size": 4.5, "mean_absolute_difference_in_changes_between_members_as_percent_of_their_mean_size": 0.9}}}, {"quantity": "shift from free AcOH's C bonded to 3 H and C, in eV", "methods_and_checks": ["Plane-wave PAW DFT in VASP 6.6.1, as the difference of total energies with and without a core hole, corrected on a surface for the hole's periodic images. Each functional takes the same structure, which r²SCAN+rVV10 in our DFT code relaxed, mostly from a learned potential's proposal. Each element's binding energies are tied to one measured line, so the functionals' agreement on their size shows little, and it's their changes between members that test them. The runs have a frozen core, and on our test molecules r²SCAN's 2p shifts of Al, Si, P and S were on average 6 to 7% larger than all-electron PySCF's, by up to 0.6 eV, and some metals' were off by as large a share or more. A small shift whose initial- and final-state parts nearly cancel can be off by a larger one. A member with unlike atoms of an element gives the sort that its note names. Unless the quantity names an element, that atom can be of another element from one member to the next, as the one that binds comes first. Outside metals each face has its own zero, its vacuum level, so a change of binding energy between faces includes that of their potentials, and spectra wouldn't show it as it stands. Members can differ in their site and coverage, and their own records have the known errors."], "members": [{"member": "α-cristobalite SiO₂(101) with 4.9 single silanols per nm²", "note": "1s of C in AcOH (which has no bond to the surface), bonded to 3 H and C; counted from free AcOH's C bonded to 3 H and C; its sort is unchecked against measurements", "r²SCAN": -0.12, "HSE06": -0.11, "PBEsol": -0.16}, {"member": "α-cristobalite SiO₂(101) with 2.4 OSiMe₃ and 2.4 OH per nm²", "note": "1s of C in AcOH (which has no bond to the surface), bonded to 3 H and C; counted from free AcOH's C bonded to 3 H and C; its sort is unchecked against measurements", "r²SCAN": -0.99, "HSE06": -0.97}]}]}